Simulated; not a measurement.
{"formula": "ZnInGaTe3S", "space_group": "P1", "property": "infrared spectrum", "method": {"name": "r²SCAN+rVV10, from the harmonic vibrations at Γ and the Born charges, with the response to a field in r²SCAN", "program": "dft", "known_error": "In our tests of r²SCAN on 200 measured infrared and Raman lines of 41 crystals, half of the frequencies were within 1.6% and nine in ten within 7%, soft ones worst, but no intensity was compared with a measurement."}, "notes": ["By symmetry, the optical modes are 18A, seen in both Raman and infrared spectra.", "Only a few kinds of bond are examined in naming a mode's motion, so it may also stretch others.", "The lines are at their harmonic, transverse frequencies. Stability away from Γ wasn't calculated. Intensities are areas, averaged over directions and for a mole of the formula as it's written. A relative one has the largest as 100. Only the main shares of the kinetic energy are given.", "The values leave out spin–orbit coupling.", "The remaining notes are on the crystal's structure and ground state.", "The gap in r²SCAN+rVV10 is typically 20 to 30% too narrow, by our tests.", "With spin–orbit coupling a gap in r²SCAN+rVV10 is usually too narrow, so it needn't be nearer the real one than the gap without."], "structure": {"cell": {"a": 5.995, "b": 6.001, "c": 7.109, "alpha": 113.42, "beta": 114.85, "gamma": 91.76}, "sites": [["Zn", "1a", 0, 0, 0], ["In", "1a", 0.4643, 0.4659, 0.9935], ["Ga", "1a", 0.6971, 0.2379, 0.473], ["Te", "1a", 0.0894, 0.6189, 0.7099], ["Te", "1a", 0.581, 0.062, 0.7119], ["Te", "1a", 0.8795, 0.8778, 0.2706], ["S", "1a", 0.3517, 0.3422, 0.2478]], "relaxed_in": "r²SCAN+rVV10", "starting_structure": "a calculated one from the Open Quantum Materials Database"}, "values": {"infrared_active_lines": 18, "strongest_line_cm-1": 313, "its_intensity_km_per_mol": 404, "total_intensity_km_per_mol": 1536, "highest_polar_longitudinal_frequency_cm-1": 333, "lines": [{"frequency_cm-1": 58, "symmetry": "A", "relative_intensity": 0, "raman_active": true, "kinetic_energy": "Te 60%, In 23%"}, {"frequency_cm-1": 66, "symmetry": "A", "relative_intensity": 3, "raman_active": true, "kinetic_energy": "Te 59%, In 17%"}, {"frequency_cm-1": 70, "symmetry": "A", "relative_intensity": 1, "raman_active": true, "kinetic_energy": "Te 42%, In 30%, Zn 23%"}, {"frequency_cm-1": 78, "symmetry": "A", "relative_intensity": 0, "raman_active": true, "kinetic_energy": "Te 52%, Zn 19%, In 18%"}, {"frequency_cm-1": 86, "symmetry": "A", "relative_intensity": 0, "raman_active": true, "kinetic_energy": "Te 41%, Zn 25%"}, {"frequency_cm-1": 100, "symmetry": "A", "relative_intensity": 4, "raman_active": true, "kinetic_energy": "Te 80%, Ga 17%"}, {"frequency_cm-1": 136, "symmetry": "A", "relative_intensity": 5, "raman_active": true, "kinetic_energy": "S 31%, Te 31%, Zn 17%"}, {"frequency_cm-1": 146, "symmetry": "A", "relative_intensity": 6, "raman_active": true, "kinetic_energy": "Te 75%"}, {"frequency_cm-1": 160, "symmetry": "A", "relative_intensity": 11, "raman_active": true, "kinetic_energy": "Te 58%, Zn 23%"}, {"frequency_cm-1": 164, "symmetry": "A", "relative_intensity": 6, "raman_active": true, "kinetic_energy": "Zn 42%, Te 39%"}, {"frequency_cm-1": 172, "symmetry": "A", "relative_intensity": 38, "raman_active": true, "kinetic_energy": "Te 50%, In 42%"}, {"frequency_cm-1": 175, "symmetry": "A", "relative_intensity": 40, "raman_active": true, "kinetic_energy": "Te 35%, In 35%, Zn 24%"}, {"frequency_cm-1": 179, "symmetry": "A", "relative_intensity": 19, "raman_active": true, "kinetic_energy": "Te 52%, Zn 36%"}, {"frequency_cm-1": 189, "symmetry": "A", "relative_intensity": 18, "raman_active": true, "kinetic_energy": "Ga 63%, Te 26%"}, {"frequency_cm-1": 214, "symmetry": "A", "relative_intensity": 25, "raman_active": true, "kinetic_energy": "Ga 73%, Te 26%"}, {"frequency_cm-1": 235, "symmetry": "A", "relative_intensity": 24, "raman_active": true, "kinetic_energy": "S 52%, Zn 21%, Ga 16%"}, {"frequency_cm-1": 292, "symmetry": "A", "relative_intensity": 79, "raman_active": true, "kinetic_energy": "S 85%"}, {"frequency_cm-1": 313, "symmetry": "A", "relative_intensity": 100, "raman_active": true, "kinetic_energy": "S 79%, Ga 20%", "motion": "stretches Ga–S"}]}, "ground_state": {"method": "r²SCAN+rVV10", "program": "dft", "energy_above_hull_meV_per_atom": 39, "magnetic_order": "none"}, "notes_on_the_results": {"notes": ["The Born charges, as means over directions and each element's atoms, are 2.09 for Zn, 2.82 for In, 2.58 for Ga, −1.65 for Te and −2.54 for S. A line's dipole needn't follow from the mean Born charges, since their principal values run from −2.20 to −0.65 for Te and from −3.25 to −1.56 for S."]}, "run_times": {"this_property": ["r²SCAN+rVV10 finite-difference Γ-point phonons with their ground state (7 atoms, 96 k-points): 2.3 min on 16 vCPUs (AMD EPYC).", "r²SCAN DFPT permittivity and Born charges with their ground state (7 atoms, 96 k-points, 294-point k-mesh for the density and further k-points of its own for the field's response): 78 s on 16 vCPUs (AMD EPYC).", "Together these used 58 vCPU-minutes."]}}